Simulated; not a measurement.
{"formula": "Ca2Ir3PdGa4", "space_group": "P-4m2", "property": "orbital make-up of the electronic states", "method": {"name": "r²SCAN, with Löwdin's projections of the states", "program": "our DFT code", "known_error": "In our tests on 61 crystals, our DFT code and VASP agreed within 0.05 eV on a centre and 1 point on a share nine times in ten, but another choice of orbitals often changes a share by 10 to 60% of itself, and typically moves a centre by 0.1 eV, or by 0.3 for an early metal's d and 0.7 for a metal's p."}, "notes": ["Our DFT code projects the states on free atoms' orbitals, made orthogonal by Löwdin's method, and our own script averages over energy, so counts and shares are approximate.", "A shell's centre is the mean energy of the middle 80% of its filled states, over all its element's atoms, and its marks are the means around their 10% and 90% points. Its count includes its share of the bonds, so a formally empty shell has one too.", "Energies are from the Fermi level, and states are counted down to −12 eV, or −17 for Ga 4s and Ga 4p. A shell may have gaps between its marks, so its centre is a mean and needn't be a level. Weight in a distant band can pull a mark far out, and the centre too.", "Densities of states are of both spins, and are converged to about 5%, except beside narrow peaks and in dips. Those at the Fermi level are averaged over about 0.1 eV, so beside a steep edge they take in its tail.", "The rest of the states lies in shells that aren't named, such as most elements' outer s, or in no orbital, as between the atoms. Most metals' empty p shells aren't projected on, so their neighbours' counts and shares take in part of that weight.", "The empty d shell of Ca is projected on for the shares, and not for the counts.", "The d shell of Ca is wide enough to take in part of the neighbours' states, so its weight at the Fermi level can be too high.", "These states are calculated without spin–orbit coupling, which would split Ir 5d."], "values": {"filled_shells": {"Ir 5d": {"electrons_per_atom": 8.3, "centre_eV": -2.52, "lower_mark_eV": -4.5, "upper_mark_eV": -1.3}, "Pd 4d": {"electrons_per_atom": 9.3, "centre_eV": -3.49, "lower_mark_eV": -5.0, "upper_mark_eV": -1.9}, "Ga 4s": {"electrons_per_atom": 1.2, "centre_eV": -6.97, "lower_mark_eV": -9.0, "upper_mark_eV": -2.5}, "Ga 4p": {"electrons_per_atom": 2.2, "centre_eV": -3.43, "lower_mark_eV": -6.6, "upper_mark_eV": -0.8}}, "states_at_the_fermi_level_per_eV_per_atom": 0.35, "mean_states_per_eV_per_atom_in_ranges_from_the_fermi_level": {"−1.5 to 0 eV": 0.43, "−0.3 to 0 eV": 0.35, "0 to 0.3 eV": 0.34, "0 to 1.5 eV": 0.45}, "shares_at_the_fermi_level_percent": {"Ga 4p": 35, "Ir 5d": 33, "Ca 3d": 11, "Ga 4s": 7, "Pd 4d": 3, "the rest": 11}, "states_at_the_fermi_level_per_eV_per_atom_of_its_element": {"Ca 3d": 0.2, "Ir 5d": 0.39, "Pd 4d": 0.12, "Ga 4s": 0.058, "Ga 4p": 0.31}}, "structure": {"cell": {"a": 4.209, "c": 10.284}, "sites": [["Ca", "2g", 0, 0.5, 0.2488], ["Ir", "1a", 0, 0, 0], ["Ir", "2g", 0, 0.5, 0.6318], ["Pd", "1b", 0.5, 0.5, 0], ["Ga", "1c", 0.5, 0.5, 0.5], ["Ga", "1d", 0, 0, 0.5], ["Ga", "2g", 0, 0.5, 0.8704]], "relaxed_in": "r²SCAN", "starting_structure": "a calculated one from the Alexandria database"}, "ground_state": {"method": "r²SCAN", "program": "our DFT code", "energy_above_hull_meV_per_atom": 0, "magnetic_order": "none"}, "notes_on_the_results": {"notes": ["Within 1.5 eV of the Fermi level the density of states, per eV and atom and averaged over about 0.1 eV, is highest (0.79) at −1.35 eV. Within 1.5 eV of the Fermi level it is lowest (0.31) at −0.85 eV."]}, "run_times": {"this_property": ["Our DFT code, r²SCAN single point with density of states, 2 runs (10 atoms, 324 k-points, 1,792-point k-mesh for the density of states): 32 to 34 s each on 16 vCPUs (AMD EPYC).", "Of these, the runs added for the analysis of the shells (methods run: r²SCAN) used 9.1 vCPU-minutes.", "Of these, the runs added for the analysis of the Fermi level (methods run: r²SCAN) used 8.5 vCPU-minutes.", "A calculation may also rest on runs that weren't added for it."]}}